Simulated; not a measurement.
{"formula": "CaAg4ZnIn2", "space_group": "R-3m", "property": "plasma frequency and Fermi velocity", "method": {"name": "r²SCAN", "program": "The DFT code and BoltzTraP2 26.3.1", "known_error": "In our tests on 28 metals, its plasma frequencies missed the measured ones by 13% in the median and were mostly too high, most of all in the magnets Fe and FeSn, at 1.7 and 2.6 times the measured."}, "notes": ["BoltzTraP2 interpolated the bands from 1008 irreducible k-points. The sums over the Fermi surface are at 300 K, without spin–orbit coupling. The plasma frequency is Drude's, unscreened. All electrons are taken to have one mean free path λ, which isn't calculated. Correlations that make electrons heavier are left out."], "values": {"plasma_frequency_eV": 6.51, "rms_fermi_velocity_1e5_m_per_s": 10.0, "resistivity_times_mean_free_path_1e-16_ohm_m2": 11.9, "lowest_plasma_frequency_eV": 5.66, "highest_plasma_frequency_eV": 6.9, "resistivity_times_mean_free_path_along_best_axis_1e-16_ohm_m2": 10.7, "resistivity_times_mean_free_path_along_worst_axis_1e-16_ohm_m2": 15.6}, "structure": {"cell": {"a": 4.695, "c": 25.726}, "sites": [["Ca", "3a", 0, 0, 0], ["Ag", "6c", 0, 0, 0.1355], ["Ag", "6c", 0, 0, 0.3983], ["Zn", "3b", 0, 0, 0.5], ["In", "6c", 0, 0, 0.2505]], "relaxed_in": "r²SCAN", "starting_structure": "a calculated one from the Alexandria database"}, "ground_state": {"method": "r²SCAN", "program": "dft", "energy_above_hull_meV_per_atom": 94, "magnetic_order": "none"}, "notes_on_the_results": {"notes": ["The plasma frequency is 6.90 eV in the ab plane and 5.66 along c, with a root mean square of 6.51. On their own k-mesh, these sums have 0.33 states per eV and atom at the Fermi level.", "The resistivity times λ is 10.7 × 10⁻¹⁶ Ω m² in the ab plane and 15.6 along c, with a harmonic mean of 11.9."]}, "run_times": {"this_property": ["r²SCAN single point with band energies (8 atoms, 338 k-points, bands at 58 k-points): 16 s on 4 vCPUs (Intel Xeon).", "r²SCAN single point with band energies, 6 runs (8 atoms, 338 k-points): from 9 s (bands at 144 k-points) to 20 s (bands at 1,008 k-points) on 16 vCPUs (AMD EPYC), summing to 89 s.", "BoltzTraP2, band interpolation and Boltzmann transport, 4 runs (8 atoms, 6 bands): from 11 s (144 irreducible k-points) to 19 s (1,008 irreducible k-points) on 4 vCPUs (AMD EPYC), summing to 55 s.", "Together these used 28 vCPU-minutes."]}}